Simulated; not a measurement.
{"formula": "C14H8Mn2N12W", "space_group": "P-1", "property": "band gap", "method": {"name": "HSE06, without phonons or spin–orbit coupling, but for the values that name the coupling", "program": "dft", "known_error": "In our tests on 44 magnetic insulators of 3d metals, HSE06 missed the measured gap, mostly an edge of absorption, by 0.7 eV on average, and was usually too wide."}, "notes": ["Excitations within a partly filled d shell can absorb light far below this gap.", "That is with the moments along c, and is only an estimate, since a magnet's band edges may be other states in the two methods.", "Coordinates of k are in the reciprocal axes of the conventional cell.", "The remaining notes are on the crystal's structure and ground state.", "r²SCAN+rVV10 can choose the wrong magnetic order, or give one to a crystal that really has none."], "caution": "The crystal's structure or ground state is in some doubt; see the notes after the results.", "structure": {"cell": {"a": 9.721, "b": 9.786, "c": 10.752, "alpha": 95.15, "beta": 104.42, "gamma": 102.39}, "sites": [["Mn", "2i", 0.1142, 0.2339, 0.4719], ["Mn", "2i", 0.347, 0.7161, 0.1969], ["W", "2i", 0.4263, 0.7346, 0.7127], ["C", "2i", 0.0128, 0.6204, 0.1958], ["C", "2i", 0.0317, 0.6819, 0.0111], ["C", "2i", 0.0587, 0.9697, 0.2492], ["C", "2i", 0.0708, 0.9334, 0.3707], ["C", "2i", 0.1265, 0.3987, 0.8813], ["C", "2i", 0.1604, 0.1207, 0.7312], ["C", "2i", 0.2102, 0.7725, 0.6766], ["C", "2i", 0.2738, 0.5369, 0.6325], ["C", "2i", 0.3723, 0.7267, 0.8944], ["C", "2i", 0.3765, 0.1665, 0.1362], ["C", "2i", 0.3565, 0.7326, 0.5063], ["C", "2i", 0.3984, 0.2506, 0.3732], ["C", "2i", 0.4789, 0.4373, 0.2315], ["C", "2i", 0.4694, 0.9603, 0.7233], ["N", "2i", 0.0676, 0.1232, 0.6182], ["N", "2i", 0.0877, 0.0649, 0.8126], ["N", "2i", 0.0896, 0.7816, 0.6485], ["N", "2i", 0.111, 0.6705, 0.1275], ["N", "2i", 0.1119, 0.3592, 0.9974], ["N", "2i", 0.1865, 0.4327, 0.582], ["N", "2i", 0.2663, 0.1093, 0.0611], ["N", "2i", 0.2969, 0.2395, 0.4137], ["N", "2i", 0.3524, 0.7259, 0.9966], ["N", "2i", 0.3228, 0.7253, 0.3939], ["N", "2i", 0.4262, 0.531, 0.2054], ["N", "2i", 0.4964, 0.9166, 0.2615], ["H", "2i", 0.049, 0.6026, 0.2948], ["H", "2i", 0.0745, 0.7172, 0.933], ["H", "2i", 0.1399, 0.0143, 0.2022], ["H", "2i", 0.1389, 0.0604, 0.9079], ["H", "2i", 0.1682, 0.9389, 0.4474], ["H", "2i", 0.1956, 0.3598, 0.0752], ["H", "2i", 0.2321, 0.4369, 0.8653], ["H", "2i", 0.2782, 0.1555, 0.7555]], "relaxed_in": "r²SCAN+rVV10", "starting_structure": "a measured one from the Crystallography Open Database"}, "values": {"band_gap_eV": 3.07, "gap_type": "indirect", "valence_top_at": "zone-boundary point k = (0.5, 0, 0)", "conduction_bottom_at": "zone-boundary point k = (−0.5, 0.5, 0.5)", "least_direct_gap_eV": 3.13, "least_direct_gap_at": "Γ", "band_gap_with_spin_orbit_eV": 3.07}, "ground_state": {"method": "r²SCAN+rVV10", "program": "dft", "energy_above_hull_meV_per_atom": 292, "band_gap_eV": 2.11, "band_gap_with_spin_orbit_eV": 2.11, "magnetic_order": "antiferromagnetic"}, "notes_on_the_results": {"notes": ["Spin–orbit coupling doesn't change the gap in r²SCAN+rVV10 on this structure, and so is taken not to change HSE06's.", "The remaining notes are on the crystal's structure and ground state.", "The crystal's relaxation moved far from the starting structure."]}, "run_times": {"this_property": ["HSE06 single point with band energies (74 atoms, 6 k-points, bands at 6 k-points, spin-polarised): 2.2 min on 32 vCPUs (AMD EPYC)."]}}